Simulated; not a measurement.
{"formula": "Co5Pt7", "space_group": "Cm", "property": "Bader charges", "method": {"name": "r²SCAN, with Bader's analysis of the density", "program": "our DFT code", "known_error": "In our tests on over 100 crystals, our DFT code's and VASP's mean charges of an element differed by 0.01 e in the median, and by about 0.3 e at most, in perchlorates, where our DFT code's match a calculation with all the electrons."}, "notes": ["Sites are numbered by element in the order of the structure's list, and are given only where an element's atoms differ by 0.05 e or more.", "A Bader charge is not an oxidation state: in a salt it's usually smaller, and in an alloy it also counts how the atoms share the space.", "Our own script averages the atoms' charges, and gives any maximum of the density on a bond between two like atoms of a non-metal or metalloid to those atoms.", "Electrons between the atoms, as in an electride, count as an atom's unless the density has a maximum there.", "The values leave out spin–orbit coupling.", "The remaining notes are on the crystal's structure and ground state.", "r²SCAN puts the magnetic metals Cr, Fe and Co too low in energy beside many of their compounds, so one that has been made can seem unstable, most of all where that element is among its competing phases.", "r²SCAN can give a metal moments that are too large, or that the real one lacks, and can choose the wrong order."], "values": {"mean_charges_e": {"Co": 0.52, "Pt": -0.37}, "charges_of_unlike_sites_e": {"Co1": 0.61, "Co2": 0.48, "Co3": 0.56, "Co4": 0.43, "Co5": 0.52, "Pt1": -0.29, "Pt2": -0.3, "Pt3": -0.5, "Pt4": -0.31, "Pt5": -0.41, "Pt6": -0.56, "Pt7": -0.22}, "mean_basin_volumes_Å3": {"Co": 10.2, "Pt": 16.3}}, "structure": {"cell": {"a": 11.295, "b": 3.819, "c": 8.528, "beta": 116.19}, "sites": [["Co", "2a", 0, 0, 0], ["Co", "2a", 0.0718, 0, 0.7607], ["Co", "2a", 0.1746, 0, 0.5193], ["Co", "2a", 0.4141, 0, 0.7548], ["Co", "2a", 0.8354, 0, 0.517], ["Pt", "2a", 0.2523, 0, 0.2719], ["Pt", "2a", 0.3373, 0, 0.0049], ["Pt", "2a", 0.504, 0, 0.5255], ["Pt", "2a", 0.5885, 0, 0.2692], ["Pt", "2a", 0.6544, 0, -0.004], ["Pt", "2a", 0.7564, 0, 0.7538], ["Pt", "2a", 0.9193, 0, 0.2638]], "relaxed_in": "r²SCAN", "starting_structure": "a calculated one from the Alexandria database"}, "ground_state": {"method": "r²SCAN", "program": "our DFT code", "energy_above_hull_meV_per_atom": 44, "magnetic_order": "ferromagnetic"}, "run_times": {"this_property": ["Our DFT code, r²SCAN single point with Bader charges, with its SCF unconverged (12 atoms, 648 k-points, spin-polarised): 7.2 min on 16 vCPUs (AMD EPYC).", "Our DFT code, r²SCAN single point with Bader charges (12 atoms, 648 k-points, spin-polarised): 5.6 min on 32 vCPUs (AMD EPYC).", "Together these used 4.9 vCPU-hours."]}}